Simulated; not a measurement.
{"formula": "HgCd4Te5", "space_group": "R3m", "property": "electronic permittivity and Born charges", "method": {"name": "HSE06 perturbation theory, with the ions held, on the structure from r²SCAN+rVV10", "program": "dft", "known_error": "In our tests of HSE06 on 19 crystals without moments, the electronic permittivity was typically 2% from the measured one, and at worst 35% too low."}, "notes": ["Those differ slightly, which adds to the error of any difference between the runs, and can by itself fail a check.", "The structure's stability wasn't tested in HSE06.", "The remaining notes are on the crystal's structure and ground state.", "The ground state's two gaps alone don't show whether spin–orbit coupling has inverted the bands.", "Without spin–orbit coupling, a narrow gap in r²SCAN+rVV10 of a compound of Sb, Te, Hg or Tl can be too wide as well as too narrow.", "With spin–orbit coupling a gap in r²SCAN+rVV10 is usually too narrow, unless the bands are inverted, so it needn't be nearer the real one than the gap without."], "caution": "Some of these results are doubtful; see the notes after them.", "structure": {"cell": {"a": 4.61, "c": 56.435}, "sites": [["Hg", "3a", 0, 0, 0], ["Cd", "3a", 0, 0, 0.2], ["Cd", "3a", 0, 0, 0.3999], ["Cd", "3a", 0, 0, 0.5999], ["Cd", "3a", 0, 0, 0.8], ["Te", "3a", 0, 0, 0.0501], ["Te", "3a", 0, 0, 0.25], ["Te", "3a", 0, 0, 0.45], ["Te", "3a", 0, 0, 0.6499], ["Te", "3a", 0, 0, 0.85]], "relaxed_in": "r²SCAN+rVV10", "starting_structure": "a calculated one from the Alexandria database"}, "values": {"electronic_permittivity": null, "refractive_index": null, "principal_refractive_indices": null, "birefringence": null, "reflectance_below_the_gap": null, "electronic_polarisability_Å3_per_formula_unit": null, "electronic_permittivity_tensor": null, "born_charges_e": null}, "ground_state": {"method": "r²SCAN+rVV10", "program": "dft", "energy_above_hull_meV_per_atom": 2, "magnetic_order": "none"}, "notes_on_the_results": {"notes": ["The numbers that follow are only as calculated, and are too unsure to count as results. The response to a field didn't converge with the k-points of our usual mesh, and no finer one was run.", "Electronic permittivity ε∞, with the ions held: 7.43 in the plane of a and b and 7.25 along c, with a mean of 7.37. Well below the gap and above the vibrations, the mean gives a refractive index of 2.715, and the birefringence is 0.034, with the lower index for a field along c.", "Born charges in e, as means over directions, with their range over an element's sites: Hg +2.78, Cd +2.21 to +2.28, Te −2.64 to −2.27.", "Where the gap without exact exchange is narrow or closed, as it is here, HSE06's electronic permittivity can be far off.", "Spin–orbit coupling may invert the bands, and these values, which leave it out, could then be far off."]}, "run_times": {"this_property": ["HSE06 single point (10 atoms, 25 k-points): 27 s on 16 vCPUs (AMD EPYC).", "HSE06 DFPT permittivity and Born charges with their ground state (10 atoms, 25 k-points): 9.8 min on 32 vCPUs (AMD EPYC).", "r²SCAN DFPT permittivity and Born charges with their ground state (10 atoms, 25 k-points): 8.7 min on 4 vCPUs (Intel Xeon Platinum 8259CL).", "r²SCAN DFPT permittivity and Born charges with their ground state (10 atoms, 128 k-points, further k-points of its own for the field's response): 1.7 min on 16 vCPUs (AMD EPYC).", "Together these used 6.4 vCPU-hours."]}}